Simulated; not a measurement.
{"material": "amorphous SiO₂/largely crystalline HfO₂ with an oxide layer of Sn, at 10.9×10¹⁴ cations/cm²", "family": "thinner and thicker dipole layers between amorphous silica and largely crystalline hafnia", "design": {"dopant": "Sn", "codopant": null, "share": 50, "cations": 12}, "added_cations_1e14_per_cm2": {"Sn": 10.88}, "method": "Learned potentials made this structure. NEP89 quenched the two films, and PET-MAD relaxed them, and then, with every mass set to 25 u, melted the middle of the stack at 5000 K, held it at 3200 K for 4.5 ps, cooled it to 1400 K in 9 ps and then to 100 K, and relaxed it. r²SCAN at 500 eV (PAW, Γ point, dipole correction) then relaxed it for up to 12 steps, towards 0.12 eV/Å. Atoms tagged 0 stayed where the potentials put them, and those tagged 2 moved as one body. The undoped stacks' and crystalline oxides' values were calculated beforehand in the DFT code, with the same PAW files. A threshold shift is the vacuum step of a blank, which is the same stack with a layer of HfO₂, less this stack's. The blank's layer has as many cations as this one. What HSE06 adds to the blank is taken from a blank with eight. No cell was tested for whether bonds still join the silica to the hafnia.", "check_against_measurements": "At this dose the method failed its check. With La, Al and Y, mean shifts from the blank were 0.37 V off, where predicting no shift gives 0.29, though the three came out in the measured order. From the stack with no layer, which wasn't the check's zero, they were 0.20 V off. The measured values were interpolated or scaled from other doses, and the other elements and quantities are unchecked at this one. No measured shift was compared for Sn.", "limits": "There is no silicon channel, gate metal or fixed charge, and the layer was put at the interface by hand. The potentials have no explicit long-range electrostatics. PET-MAD's energies favour large dipoles more than r²SCAN's do, so it probably exaggerates differences between layers. The slab's free faces can set its gap. The melt's height is fixed by an assumed volume for each oxide, which the added thickness mostly repeats.", "note": "This is one small glass. Its step scatters from glass to glass by 0.6 to 1.2 V, depending on the layer, so only the mean of many is a prediction. A state's shares are as the DFT code divides it among the atoms, and another division would give other shares.", "zero_of_the_shifts": "The blank only adds HfO₂ to HfO₂, which should shift nothing, yet its vacuum step lies 0.41 ± 0.05 V from that of the stack with no layer, for an unknown cause. So the zero of these shifts is unsure by about that much, and those from the blank were mostly more negative than the measured ones.", "threshold_shift_of_all_cells_V": {"mean": 0.073, "standard_error": 0.07, "cells": 122, "mean_from_the_stack_with_no_layer": 0.473}, "r2SCAN": {"vacuum_step_hafnia_less_silica_eV": -2.191, "slab_gap_eV": 2.182, "highest_filled_state_shares": {"O": 0.96, "Si": 0.03, "Hf": 0.0, "Sn": 0.01}, "lowest_empty_state_shares": {"O": 0.58, "Si": 0.02, "Hf": 0.03, "Sn": 0.37}, "threshold_shift_V": 0.838, "largest_force_left_eV_per_angstrom": 0.313, "dopants": {"Sn": {"effective_coordination_number": 5.21, "oxygen_bond_angstrom": 2.055, "share_of_its_oxygens_on_Si": 0.32, "share_of_its_oxygens_on_Hf": 0.42}}, "Si_O_Si_bridges": 41, "oxygens_on_one_Si": 14, "O_O_bonds": 0}, "structure_from_the_learned_potentials": {"cell_angstrom": [10.5, 10.5, 31.0], "elements": "O O O O Si Si O Si Si Si Si O O Si O O O O Si O O O Si O O O Si Si O Si Si Si Si O O O O Si O O O Si O Si O O O O Si O O O O O O Si Si O Si O O O O O Si O O O O Si O O Hf O O O O O O O O O O O O O O Hf O Hf O Hf O O Hf O O O O O Hf Hf O Hf O O O O O Hf O Hf Hf Hf O Hf O Hf O Hf O O O O O O Hf Hf Hf O Hf O O O Hf Hf Hf O O O O Hf Hf O Sn O O Sn O O O O Sn Sn O O O O O O Sn O Sn O Sn O O Sn O Sn O O Sn Sn O O O Sn O O", "tags": "111001101011111101001001001001000101011101111011100000110100111010100101112111121122211222112212121121212222222112221212121211122212112121121112111111111111111111111111111111111111", "positions_angstrom": [[1.593, 3.62, 11.062], [4.349, 5.182, 17.869], [5.581, 2.464, 18.013], [1.158, 9.436, 7.433], [10.282, 9.322, 8.239], [6.639, 5.596, 12.59], [3.968, 6.996, 10.825], [3.871, 9.848, 6.747], [2.028, 3.512, 12.62], [7.702, 5.45, 6.699], [3.997, 0.173, 9.694], [0.804, 3.04, 13.567], [1.992, 2.8, 18.341], [6.919, 8.342, 13.706], [7.532, 4.651, 16.693], [7.921, 3.398, 10.309], [6.388, 6.367, 6.5], [1.467, 6.188, 11.079], [8.786, 3.986, 9.092], [4.925, 8.612, 6.577], [10.218, 4.629, 9.553], [4.45, 1.598, 9.069], [5.206, 7.167, 7.26], [0.56, 8.678, 15.989], [5.641, 7.363, 8.825], [8.546, 9.056, 5.659], [2.585, 7.272, 11.604], [4.771, 2.083, 7.556], [7.656, 3.997, 5.964], [1.231, 4.883, 10.116], [1.164, 9.407, 5.821], [3.706, 4.853, 8.156], [9.131, 0.048, 6.062], [4.804, 4.938, 9.347], [3.899, 6.18, 7.22], [7.272, 4.111, 12.682], [9.299, 10.493, 7.692], [7.656, 2.778, 11.788], [8.06, 8.68, 14.849], [3.006, 7.581, 13.179], [9.624, 7.906, 7.779], [0.442, 9.291, 11.285], [0.248, 1.133, 16.604], [5.876, 0.117, 11.916], [5.323, 10.071, 10.465], [0.422, 7.996, 5.413], [2.984, 0.526, 10.932], [6.417, 6.037, 11.047], [5.224, 6.356, 10.034], [3.931, 3.467, 7.324], [6.352, 2.299, 7.423], [4.395, 0.877, 6.512], [0.125, 0.099, 5.356], [2.744, 9.601, 5.563], [1.943, 8.679, 11.164], [3.134, 0.817, 12.568], [9.46, 7.758, 6.143], [0.395, 0.354, 11.58], [7.792, 2.586, 6.77], [8.871, 6.288, 5.923], [8.942, 2.08, 12.338], [6.479, 1.624, 11.754], [5.285, 5.568, 13.432], [8.246, 1.367, 5.78], [8.827, 5.173, 17.476], [8.867, 2.793, 7.981], [1.979, 0.421, 13.713], [2.251, 5.004, 8.854], [7.91, 5.144, 8.304], [3.834, 8.018, 14.503], [3.472, 9.816, 8.335], [10.304, 9.189, 9.812], [2.047, 2.634, 20.435], [9.878, 10.387, 14.48], [1.474, 9.487, 25.641], [0.732, 7.826, 19.887], [3.334, 7.487, 19.728], [0.825, 4.308, 20.061], [5.593, 5.937, 21.708], [6.717, 5.988, 25.644], [8.426, 2.572, 22.055], [3.37, 4.28, 20.271], [1.789, 7.736, 23.825], [9.532, 9.491, 25.592], [9.528, 5.996, 25.599], [3.437, 1.065, 16.853], [0.384, 9.698, 21.564], [5.569, 0.739, 25.213], [4.319, 4.246, 23.631], [8.161, 5.992, 24.122], [6.504, 4.173, 20.139], [4.518, 7.684, 21.466], [4.319, 0.739, 23.626], [7.045, 4.241, 23.829], [7.195, 6.075, 20.303], [7.044, 0.74, 23.828], [3.02, 6.245, 21.998], [4.275, 5.999, 25.59], [9.229, 2.908, 19.828], [0.365, 6.071, 21.72], [5.573, 4.24, 25.216], [4.523, 0.612, 21.516], [7.043, 7.74, 23.831], [4.886, 4.028, 21.527], [1.792, 0.739, 23.824], [9.571, 0.74, 23.638], [9.531, 2.49, 25.593], [6.718, 9.49, 25.644], [1.79, 4.242, 23.819], [2.907, 9.488, 24.108], [4.276, 9.491, 25.581], [9.71, 0.983, 21.498], [1.813, 9.743, 20.12], [0.326, 0.738, 25.219], [9.57, 4.242, 23.639], [5.569, 7.74, 25.217], [5.887, 0.224, 19.365], [0.327, 4.239, 25.22], [8.23, 2.043, 15.073], [0.324, 7.737, 25.223], [3.109, 9.381, 21.811], [1.473, 5.985, 25.643], [6.496, 0.55, 16.25], [1.474, 2.492, 25.636], [9.556, 6.569, 16.974], [3.354, 2.435, 22.029], [7.158, 2.247, 19.617], [2.91, 5.99, 24.111], [8.159, 9.49, 24.12], [4.276, 2.491, 25.58], [9.809, 4.17, 21.478], [6.718, 2.49, 25.64], [0.593, 1.026, 19.791], [8.967, 9.56, 17.559], [8.161, 2.49, 24.119], [9.858, 7.876, 21.532], [2.908, 2.492, 24.106], [5.674, 9.466, 21.734], [5.784, 2.138, 21.246], [9.572, 7.737, 23.638], [8.4, 9.38, 22.038], [1.891, 6.009, 20.38], [10.366, 8.244, 17.921], [4.318, 7.738, 23.628], [10.36, 2.336, 18.177], [4.956, 3.396, 15.644], [3.237, 9.198, 15.402], [0.909, 5.531, 16.129], [5.422, 8.248, 14.304], [8.387, 5.947, 21.89], [7.469, 6.882, 13.195], [0.564, 2.553, 21.885], [3.712, 3.298, 17.382], [1.825, 10.383, 16.125], [3.253, 2.436, 12.699], [0.262, 6.349, 14.482], [4.583, 0.171, 12.933], [10.142, 8.402, 12.394], [8.63, 7.944, 19.868], [3.682, 6.687, 15.532], [6.852, 2.782, 16.288], [10.164, 4.178, 17.151], [10.468, 1.302, 13.218], [3.168, 0.806, 20.025], [9.993, 8.217, 14.326], [8.604, 5.37, 19.047], [8.263, 1.967, 17.744], [3.701, 7.031, 17.696], [6.049, 7.704, 19.96], [7.186, 9.375, 20.329], [4.83, 8.618, 17.569], [1.678, 6.565, 17.708], [8.61, 0.326, 16.061], [5.064, 0.067, 17.511], [6.898, 9.517, 12.564], [2.456, 4.232, 15.928], [2.631, 4.887, 13.199], [3.968, 4.836, 14.621], [1.589, 9.506, 18.093], [8.244, 0.574, 20.158]]}, "structure_after_r2SCAN": {"cell_angstrom": [10.5, 10.5, 31.0], "elements": "O O O O Si Si O Si Si Si Si O O Si O O O O Si O O O Si O O O Si Si O Si Si Si Si O O O O Si O O O Si O Si O O O O Si O O O O O O Si Si O Si O O O O O Si O O O O Si O O Hf O O O O O O O O O O O O O O Hf O Hf O Hf O O Hf O O O O O Hf Hf O Hf O O O O O Hf O Hf Hf Hf O Hf O Hf O Hf O O O O O O Hf Hf Hf O Hf O O O Hf Hf Hf O O O O Hf Hf O Sn O O Sn O O O O Sn Sn O O O O O O Sn O Sn O Sn O O Sn O Sn O O Sn Sn O O O Sn O O", "tags": "111001101011111101001001001001000101011101111011100000110100111010100101112111121122211222112212121121212222222112221212121211122212112121121112111111111111111111111111111111111111", "positions_angstrom": [[1.626, 3.465, 11.007], [4.674, 4.657, 17.397], [5.988, 2.205, 17.554], [1.158, 9.436, 7.433], [10.282, 9.322, 8.239], [6.8, 5.416, 12.394], [4.091, 6.893, 10.865], [3.871, 9.848, 6.747], [2.019, 3.285, 12.563], [7.702, 5.45, 6.699], [4.082, 0.133, 9.664], [0.838, 2.774, 13.549], [2.275, 2.371, 17.932], [7.116, 8.126, 13.485], [7.879, 4.237, 15.996], [7.761, 3.424, 10.186], [6.388, 6.367, 6.5], [1.543, 6.052, 11.101], [8.786, 3.986, 9.092], [4.925, 8.612, 6.577], [10.212, 4.568, 9.624], [4.45, 1.598, 9.069], [5.206, 7.167, 7.26], [0.901, 8.277, 15.579], [5.641, 7.363, 8.825], [8.546, 9.056, 5.659], [2.649, 7.18, 11.509], [4.771, 2.083, 7.556], [7.656, 3.997, 5.964], [1.257, 4.781, 10.12], [1.164, 9.407, 5.821], [3.706, 4.853, 8.156], [9.131, 0.048, 6.062], [4.826, 4.894, 9.324], [3.899, 6.18, 7.22], [7.438, 3.941, 12.631], [9.299, 10.493, 7.692], [7.756, 2.686, 11.608], [8.238, 8.4, 14.66], [2.985, 7.503, 13.1], [9.624, 7.906, 7.779], [0.552, 9.224, 11.23], [0.511, 0.77, 16.248], [6.055, -0.027, 11.806], [5.462, 10.028, 10.351], [0.422, 7.996, 5.413], [3.132, 0.388, 10.973], [6.597, 5.938, 10.881], [5.31, 6.292, 9.989], [3.931, 3.467, 7.324], [6.352, 2.299, 7.423], [4.395, 0.877, 6.512], [0.125, 0.099, 5.356], [2.744, 9.601, 5.563], [2.018, 8.558, 10.969], [3.326, 0.637, 12.598], [9.46, 7.758, 6.143], [0.651, 0.2, 11.815], [7.792, 2.586, 6.77], [8.871, 6.288, 5.923], [9.22, 2.11, 11.792], [6.68, 1.473, 11.745], [5.344, 5.364, 13.068], [8.246, 1.367, 5.78], [9.077, 4.788, 16.915], [8.867, 2.793, 7.981], [2.359, 0.134, 13.811], [2.251, 5.004, 8.854], [7.91, 5.144, 8.304], [4.046, 7.672, 14.31], [3.472, 9.816, 8.335], [10.315, 9.341, 9.814], [2.294, 2.197, 20.005], [10.096, 10.012, 14.25], [1.713, 9.047, 25.175], [1.005, 7.394, 19.438], [3.611, 6.98, 19.254], [1.05, 3.863, 19.593], [5.83, 5.489, 21.252], [6.955, 5.549, 25.178], [8.663, 2.137, 21.592], [3.634, 3.838, 19.807], [2.027, 7.296, 23.358], [9.77, 9.052, 25.125], [9.767, 5.556, 25.132], [3.807, 0.677, 16.534], [0.596, 9.263, 21.104], [5.808, 0.299, 24.746], [4.557, 3.806, 23.165], [8.399, 5.552, 23.656], [6.769, 3.71, 19.76], [4.771, 7.231, 21.004], [4.557, 0.299, 23.16], [7.283, 3.801, 23.362], [7.44, 5.621, 19.839], [7.282, 0.3, 23.362], [3.255, 5.806, 21.533], [4.513, 5.559, 25.123], [9.46, 2.474, 19.351], [0.608, 5.628, 21.252], [5.811, 3.8, 24.75], [4.739, 0.166, 21.091], [7.281, 7.301, 23.364], [5.141, 3.577, 21.066], [2.03, 0.299, 23.358], [9.81, 0.3, 23.172], [9.769, 2.05, 25.127], [6.956, 9.051, 25.178], [2.028, 3.803, 23.352], [3.145, 9.048, 23.642], [4.514, 9.052, 25.115], [9.924, 0.54, 21.029], [2.04, 9.354, 19.684], [0.565, 0.298, 24.753], [9.809, 3.803, 23.173], [5.807, 7.3, 24.75], [6.201, -0.269, 18.669], [0.565, 3.799, 24.753], [8.577, 1.574, 14.573], [0.563, 7.298, 24.756], [3.343, 8.93, 21.35], [1.712, 5.545, 25.176], [6.759, 0.152, 15.731], [1.712, 2.052, 25.169], [9.784, 6.212, 16.536], [3.606, 2.014, 21.582], [7.369, 1.812, 19.107], [3.148, 5.55, 23.644], [8.397, 9.051, 23.654], [4.515, 2.051, 25.114], [10.041, 3.724, 21.028], [6.956, 2.05, 25.174], [0.831, 0.617, 19.36], [9.284, 9.114, 17.264], [8.4, 2.05, 23.652], [10.089, 7.434, 21.068], [3.146, 2.052, 23.64], [5.91, 9.054, 21.196], [5.998, 1.641, 20.699], [9.81, 7.297, 23.172], [8.616, 8.94, 21.553], [2.125, 5.565, 19.923], [10.704, 7.78, 17.484], [4.557, 7.299, 23.162], [10.663, 2.003, 17.754], [5.27, 2.909, 15.146], [3.658, 8.815, 15.401], [1.245, 5.053, 15.587], [5.592, 7.97, 13.977], [8.636, 5.484, 21.418], [7.661, 6.648, 13.035], [0.795, 2.117, 21.436], [4.047, 2.76, 16.982], [2.095, 10.078, 15.739], [3.32, 2.287, 12.714], [0.332, 5.938, 14.101], [4.829, 0.065, 12.881], [10.222, 8.167, 12.154], [8.862, 7.441, 19.427], [3.92, 6.252, 15.187], [7.145, 2.377, 15.797], [10.444, 3.802, 16.666], [10.18, 1.211, 13.199], [3.404, 0.382, 19.604], [10.172, 7.847, 14.055], [8.709, 4.872, 18.465], [8.552, 1.539, 17.209], [4.022, 6.496, 17.282], [6.296, 7.245, 19.538], [7.426, 8.932, 19.783], [5.38, 7.913, 17.128], [1.955, 6.095, 17.219], [8.835, -0.133, 15.8], [5.316, -0.651, 16.852], [7.097, 9.337, 12.384], [2.778, 3.727, 15.6], [2.598, 4.671, 13.18], [4.221, 4.36, 14.259], [1.894, 9.113, 17.679], [8.455, 0.15, 19.69]]}, "run_times": ["melt and quench of 2 cells with the learned potential PET-MAD, 64 runs (180 atoms): 2,368 to 6,278 s each on 4 vCPUs (AMD EPYC, Intel Xeon).", "r²SCAN relaxation, 126 runs (180 atoms): 95 to 953 s each on 16 vCPUs (AMD EPYC, Intel Xeon).", "HSE06 single point, 4 runs (180 atoms): 495 to 912 s each on 16 vCPUs (AMD EPYC, Intel Xeon)."]}